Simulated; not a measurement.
{"guest": "Mg", "face": "hexagonal MoSi₂(10-11)", "about": "Mg in place of Si, from the face inwards. That bears on whether it gathers at the face of a growing film of MoSi2, or is buried in it. The face was cut from the crystal with a = 4.61, c = 6.60 Å, with Si outermost.", "method": "Plane-wave PAW DFT in VASP 6.6.1, with its usual datasets at 450 eV. rev-vdW-DF2 made the structures, from the proposals of the learned potential PET-MAD. RPBE, BEEF-vdW and r²SCAN+rVV10 are single points on those, with all lengths scaled to each one's own lattice. The face is an ideal one, in a small cell with no other defect, and energies are electronic unless they say otherwise. The slab is Mo18Si40, 10.2 Å thick with its lowest 18 atoms held, in a cell of 0.71 nm² by 23.8 Å. Its k-mesh is 3×3 for structures and 4×4 shifted for energies, which are extrapolated from a Gaussian smearing of 0.2 eV, and have a dipole correction. The slab's runs have no spin, and each state was tested for a magnet from one start in rev-vdW-DF2. Against rev-vdW-DF2's, lengths are +0.5% in RPBE, +0.0% in BEEF-vdW, -0.5% in r²SCAN+rVV10. The guest is counted from solid Mg, and the atom that it replaces from solid Si, which needn't be in equilibrium with this compound.", "search": "One Si atom was replaced in each of 4 of its planes. At each site, PET-MAD relaxed 32 starts up to 1.5 Å off the site, and DFT the lowest one or two that stayed within 2.4 Å of it and left the other atoms on theirs. Any structure in which whole planes of the film had slid was set aside, even if lower, since these values are for the unfaulted film. The guest may be lower between the atoms, on top of the face, or where a neighbour has filled the site, none of which is sought here, and nor is any barrier.", "known_errors": ["Our check against measurements, mostly quoted ones, had only lone atoms in pure metals, with no halogen and only two on a lattice site. It added the interstitials' zero-point energies. For the deepest H's energy against the enthalpy of solution in the bulk, in 14 cases (H), rev-vdW-DF2 was off by a mean 0.11 eV (24% of their mean size), and by 21% in the changes between them, which met our mark. The first figure is 42% in RPBE, 52% in BEEF-vdW and 23% in r²SCAN+rVV10. For the face's state against the deepest, beside the enthalpy of segregation, in 15 cases (C, S, Si and H), rev-vdW-DF2 was off by a mean 0.29 eV (23% of their mean size), and by 56% in the changes between them, which missed our mark. The first figure is 25% in RPBE, 25% in BEEF-vdW and 30% in r²SCAN+rVV10. Those on a lattice site were off by 0.70 eV (50%) and 0.75 eV (79%), against measurements that we had marked beforehand as weak.", "In random samples, the differences between a case's states and tops moved by a mean 0.01 eV (1% of their mean size) and at most 0.10 eV, in 174 cases, with two more k-points each way in rev-vdW-DF2. Lone atoms' formation energies then moved by a mean 0.01 eV (1% of their mean size) and at most 0.14 eV, in 171 cases. The Bader charges' grid wasn't tested.", "Our DFT code, a second code with its own datasets, differed on the energies between states and tops by a mean 0.02 eV (1% of their mean size) and at most 0.14 eV, in 122 cases, and in r²SCAN+rVV10 by a mean 0.02 eV (1% of their mean size) and at most 0.15 eV, in 122 cases. It didn't repeat the formation energies.", "On lattice sites, a larger slab moved those differences in rev-vdW-DF2 by a mean 0.11 eV (13% of their mean size) and at most 0.53 eV, in 18 cases, and the formation energies by a mean 0.09 eV (5% of their mean size) and at most 0.59 eV, in 20 cases.", "Between the atoms, a larger slab moved those differences in rev-vdW-DF2 by a mean 0.08 eV (4% of their mean size) and at most 0.37 eV, in 9 cases, and the formation energies by a mean 0.05 eV (4% of their mean size) and at most 0.20 eV, in 9 cases.", "With three times the starts, on the same potential, 1 of 119 states and 1 of 15 tops were new or over 0.05 eV lower."], "sites": [{"site_under_the_outermost_atoms_Å": 0.0, "the_guest_lies": "in the site", "formation_energy_eV": {"rev-vdW-DF2": 0.14, "RPBE": 0.28, "BEEF-vdW": 0.21, "r²SCAN+rVV10": 0.19, "range": "0.14 eV, 68% of their mean size", "signs": "agree"}, "energy_over_that_at_4.5_Å_eV": {"rev-vdW-DF2": -1.12, "RPBE": -1.09, "BEEF-vdW": -1.16, "r²SCAN+rVV10": -1.18, "range": "0.09 eV, 8% of their mean size", "signs": "agree"}, "in_rev-vdW-DF2": {"move_off_the_site_Å": 0.41, "height_over_the_clean_face's_outermost_atoms_Å": 0.4, "nearest_neighbours_Å": {"Si": [2.71, 2.83, 3.14, 3.17], "Mo": [2.87, 3.01, 3.03]}, "bader_charge_e": 1.28, "largest_move_of_a_film_atom_Å": 0.23, "it_and_its_neighbours_Å": "Mg 0.00 0.00 0.40; Si -2.60 -0.71 0.06; Si 1.21 0.45 -2.13; Mo 1.23 -2.01 -1.23; Mo -0.12 2.52 -1.24; Mo -1.26 -0.27 -2.34; Si 2.98 -0.31 -0.54; Si -1.21 -2.62 -0.91"}}, {"site_under_the_outermost_atoms_Å": 0.6, "the_guest_lies": "in the site", "formation_energy_eV": {"rev-vdW-DF2": -0.03, "RPBE": 0.07, "BEEF-vdW": 0.04, "r²SCAN+rVV10": -0.02, "range": "0.10 eV, of values near zero", "signs": "too near zero to tell"}, "energy_over_that_at_4.5_Å_eV": {"rev-vdW-DF2": -1.29, "RPBE": -1.3, "BEEF-vdW": -1.33, "r²SCAN+rVV10": -1.38, "range": "0.09 eV, 7% of their mean size", "signs": "agree"}, "in_rev-vdW-DF2": {"move_off_the_site_Å": 0.53, "height_over_the_clean_face's_outermost_atoms_Å": -0.04, "nearest_neighbours_Å": {"Si": [2.71, 2.74, 2.98, 3.04, 3.27], "Mo": [2.84, 2.99, 3.01]}, "bader_charge_e": 1.37, "largest_move_of_a_film_atom_Å": 0.11, "it_and_its_neighbours_Å": "Mg 0.00 0.00 -0.04; Si 2.69 -0.38 0.00; Si -1.66 0.64 -2.12; Mo -1.84 -1.81 -1.24; Si 1.35 0.41 -2.67; Mo 1.44 -2.06 -1.66; Mo 0.07 2.48 -1.75; Si -3.03 0.17 0.01; Si 2.50 1.90 -0.97"}}, {"site_under_the_outermost_atoms_Å": 2.7, "the_guest_lies": "in the site", "formation_energy_eV": {"rev-vdW-DF2": 1.14, "RPBE": 1.25, "BEEF-vdW": 1.25, "r²SCAN+rVV10": 1.21, "range": "0.11 eV, 9% of their mean size", "signs": "agree"}, "energy_over_that_at_4.5_Å_eV": {"rev-vdW-DF2": -0.12, "RPBE": -0.13, "BEEF-vdW": -0.12, "r²SCAN+rVV10": -0.15, "range": "0.03 eV, 23% of their mean size", "signs": "agree"}, "in_rev-vdW-DF2": {"move_off_the_site_Å": 0.03, "height_over_the_clean_face's_outermost_atoms_Å": -2.72, "nearest_neighbours_Å": {"Si": [2.6, 2.65, 2.68, 2.68, 2.72, 2.96, 3.14, 3.15], "Mo": [2.64, 2.7, 2.7, 2.76, 2.84]}, "bader_charge_e": 1.48, "largest_move_of_a_film_atom_Å": 0.13, "it_and_its_neighbours_Å": "Mg 0.00 0.00 -2.72; Si -1.82 -1.75 -3.34; Mo 2.55 -0.55 -2.34; Si -0.01 2.33 -3.99; Si 1.16 1.60 -0.91; Si -1.44 -0.51 -0.52; Mo -1.36 2.03 -1.57; Mo -1.83 0.64 -4.61; Si 1.33 -2.03 -3.96; Mo -0.01 -2.53 -1.62; Mo 1.38 0.38 -5.17; Si 1.17 -0.78 -0.12; Si -3.09 0.24 -2.22; Si 2.43 1.89 -3.40"}}, {"site_under_the_outermost_atoms_Å": 4.5, "the_guest_lies": "in the site", "formation_energy_eV": {"rev-vdW-DF2": 1.26, "RPBE": 1.37, "BEEF-vdW": 1.37, "r²SCAN+rVV10": 1.36, "range": "0.11 eV, 8% of their mean size", "signs": "agree"}, "in_rev-vdW-DF2": {"move_off_the_site_Å": 0.02, "height_over_the_clean_face's_outermost_atoms_Å": -4.52, "nearest_neighbours_Å": {"Si": [2.58, 2.6, 2.65, 2.67, 2.7, 3.09], "Mo": [2.65, 2.67, 2.71, 2.74, 2.75]}, "bader_charge_e": 1.47, "largest_move_of_a_film_atom_Å": 0.12, "it_and_its_neighbours_Å": "Mg 0.00 0.00 -4.52; Si -1.14 -1.55 -6.24; Si 1.06 0.33 -2.17; Mo 2.53 0.77 -4.53; Si -0.07 -2.39 -3.39; Si -1.38 2.01 -3.43; Mo -2.55 0.49 -5.17; Si 1.34 0.44 -6.83; Mo -1.45 -0.43 -2.27; Mo 1.36 -2.06 -5.70; Mo 0.01 2.48 -5.71; Si 2.36 -1.61 -3.36"}}], "run_times": ["rev-vdW-DF2 single points on a crystal at several volumes in VASP, 3 runs (2 to 9 atoms): 395 to 502 s each on 16 vCPUs (AMD EPYC, Intel Xeon).", "RPBE single points on a crystal at several volumes in VASP, 3 runs (2 to 9 atoms): 23 to 166 s each on 16 vCPUs (AMD EPYC, Intel Xeon).", "BEEF-vdW single points on a crystal at several volumes in VASP, 3 runs (2 to 9 atoms): 395 to 733 s each on 16 vCPUs (AMD EPYC).", "r²SCAN+rVV10 single points on a crystal at several volumes in VASP, 3 runs (2 to 9 atoms): 168 to 584 s each on 16 vCPUs (AMD EPYC).", "a search with the learned potential PET-MAD, 5 runs (58 atoms): 49 to 66 s each on 16 vCPUs (AMD EPYC).", "rev-vdW-DF2 relaxation of a slab in VASP, with the learned potential PET-MAD choosing the steps, 6 runs (58 atoms): 442 to 635 s each on 16 vCPUs (AMD EPYC, Intel Xeon).", "rev-vdW-DF2 single point on a slab in VASP, with Bader's charges by critic2, 5 runs (58 atoms): 333 to 572 s each on 16 vCPUs (AMD EPYC, Intel Xeon).", "RPBE, BEEF-vdW and r²SCAN+rVV10 single points on a slab in VASP, 5 runs (58 atoms): 1,305 to 2,959 s each on 16 vCPUs (AMD EPYC, Intel Xeon).", "rev-vdW-DF2 test for spin in VASP, 5 runs (58 atoms): 968 to 1,240 s each on 16 vCPUs (AMD EPYC)."]}